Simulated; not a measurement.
{"formula": "Sc4Rh2In5", "space_group": "P2/m", "property": "relaxed structure and formation energy", "method": {"name": "r²SCAN", "program": "dft", "known_error": "On alloys and other crystals with few anions or none in our tests, it missed measured formation enthalpies by 0.05 eV per atom and volumes by 1.5% on average. Its competing phases and elements may have used any of our builds. Put on one zero, their energies agreed within 0.13 meV per atom in nine of ten, but about one magnetic run in fifty ended in another state."}, "notes": ["A learned potential took the relaxation's first steps, and DFT finished it. No distortion of lower symmetry was looked for, except any that an order of spins or orbitals brings, so the crystal may be unstable against one.", "The hull is built from a list of measured and predicted phases of these elements, in the same method. Most of those were relaxed by a learned potential and then loosely by DFT, which in a few left the potential's cell as it was.", "In our tests the cohesive energies of 22 transition metals missed by 0.4 eV per atom on average, and a compound carries its elements' errors in proportion.", "The states at the Fermi level are averaged over about 0.1 eV.", "A label such as Sc1 counts that element's sites, in the structure's order.", "The formation energy is relative to hcp Sc (ferromagnetic in r²SCAN, unlike the real metal; the moments lower that metal by about 40 meV per Sc atom), fcc Rh and tetragonal In.", "Our list of phases has no other structure of this formula, so none was compared."], "values": {"formation_energy_eV_per_atom": -0.677, "energy_above_hull_meV_per_atom": 24, "cohesive_energy_eV_per_atom": 4.22, "band_gap_eV": 0.0, "states_at_fermi_level_per_eV_per_atom": 0.51, "unenhanced_sommerfeld_coefficient_mJ_per_K2_per_mol_of_atoms": 1.2, "density_g_per_cm3": 6.87, "volume_Å3_per_atom": 21.1, "magnetic_order": "none", "dimensions_of_bonding": 3, "is_polar": false, "nearest_neighbours_Å": {"Sc–Rh": 2.6, "Rh–In": 2.84, "In–In": 2.99}, "neighbours": {"Sc1": "4 Rh (2 at 2.75 and 2 at 2.78 Å), 6 In (4 at 3.20 and 2 at 3.24 Å) and 3 Sc (2 at 3.31 and 1 at 3.42 Å)", "Sc2": "2 Rh at 2.60 Å (79° apart), 8 In at 3.10 to 3.26 Å and 2 Sc at 3.31 Å", "Rh": "6 Sc (2 at 2.60, 2 at 2.75 and 2 at 2.78 Å), 1 Rh at 2.82 Å and 2 In at 2.84 and 2.85 Å", "In1": "6 In (2 at 2.99, 2 at 3.09 and 2 at 3.31 Å) and 4 Sc at 3.14 Å", "In2": "1 Rh at 2.85 Å, 5 In at 3.09 to 3.31 Å and 6 Sc (2 at 3.20, 2 at 3.24 and 2 at 3.26 Å)", "In3": "1 Rh at 2.84 Å, 5 In at 2.99 to 3.48 Å and 6 Sc (2 at 3.10, 2 at 3.20 and 2 at 3.23 Å)"}, "lowest_mixture_of_other_formulas": [{"formula": "Sc3Rh2In4", "space_group": "P-6", "share_of_atoms": 0.614, "formation_energy_eV_per_atom": -0.726, "structure_is_by_analogy": true}, {"formula": "Sc5Rh2In4", "space_group": "Pbam", "share_of_atoms": 0.25, "formation_energy_eV_per_atom": -0.769, "structure_is_from": "the Materials Project"}, {"formula": "ScIn2", "space_group": "Cmmm", "share_of_atoms": 0.136, "formation_energy_eV_per_atom": -0.467, "structure_is_from": "the Materials Project"}], "energy_above_that_mixture_meV_per_atom": 24}, "structure": {"cell": {"a": 7.555, "b": 3.307, "c": 9.329, "beta": 95.25}, "sites": [["Sc", "2m", 0.2939, 0, 0.5614], ["Sc", "2m", 0.3171, 0, 0.1515], ["Rh", "2n", 0.4186, 0.5, 0.3577], ["In", "1b", 0, 0.5, 0], ["In", "2n", 0.0395, 0.5, 0.3322], ["In", "2n", 0.3369, 0.5, 0.8557]], "relaxed_in": "r²SCAN", "before_relaxation": {"source": "a calculated one, made by putting other elements into a structure from the Materials Project or the Crystallography Open Database and relaxing it with the learned potential PET-OMat", "space_group": "P2/m", "cell": {"a": 7.599, "b": 3.294, "c": 9.5, "beta": 94.9}, "sites": [["Sc", "2m", 0.2956, 0, 0.5618], ["Sc", "2m", 0.3147, 0, 0.1501], ["Rh", "2n", 0.419, 0.5, 0.358], ["In", "1b", 0, 0.5, 0], ["In", "2n", 0.0395, 0.5, 0.333], ["In", "2n", 0.3375, 0.5, 0.8551]]}}, "notes_on_the_results": {"notes": ["The relaxed crystal is itself among the listed phases, one from Alexandria.", "No lower state came from starting with parallel or opposed spins."]}, "run_times": {"relaxation_and_ground_state": ["The learned potential PET-MAD, first guess at the structure, which DFT may not use (11 atoms): 14 s on 4 vCPUs (Intel Xeon).", "r²SCAN single point, 4 runs (11 atoms): from 12 s (140 k-points, light settings) to 16 s (48 k-points, spin-polarised) on 4 vCPUs (AMD EPYC), summing to 57 s.", "r²SCAN single point, 9 runs: from 7 s (11 atoms, 140 k-points, spin-polarised, light settings) to 21 s (22 atoms, 72 k-points, spin-polarised, light settings) on 16 vCPUs (AMD EPYC), summing to 1.9 min.", "r²SCAN relaxation (11 atoms, 160 k-points, 5 steps): 18 s on 16 vCPUs (AMD EPYC).", "r²SCAN single point with band energies (11 atoms, 192 k-points, bands at 289 k-points): 14 s on 16 vCPUs (AMD EPYC).", "Together these used 44 vCPU-minutes."]}}